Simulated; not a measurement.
{"formula": "CsH2", "space_group": "C2/m", "property": "spin–orbit splittings at the band edges", "method": {"name": "r²SCAN with spin–orbit coupling", "program": "dft", "known_error": "In our tests on 11 semiconductors with no atom heavier than tellurium, r²SCAN's split-off energies were typically 5% under the measured ones (in Carrier and Wei, arXiv:cond-mat/0403409), while its gaps are usually too narrow, and its spin splittings have had only one test against measurement (Sakano et al., arXiv:1205.3005)."}, "notes": ["The bands, and so the gap, were made self-consistent with spin–orbit coupling, with no atom moved.", "The crystal has an inversion, which with time reversal keeps every level twofold, so no band's spins are split.", "Coordinates of k are in the reciprocal axes of the conventional cell.", "The remaining notes are on the crystal's structure and ground state.", "The gap in r²SCAN is typically 20 to 30% too narrow, by our tests."], "values": {"r²SCAN_gap_without_the_coupling_eV": 2.91, "r²SCAN_gap_with_the_coupling_eV": 2.9, "valence_top_at": "near k = (0, 0.61, 0.5)", "conduction_bottom_at": "near k = (0.49, 0.41, −0.48)", "valence_spin_splitting_meV": 0, "valence_spin_splitting_coefficient_α_eV_Å": 0, "conduction_spin_splitting_meV": 0, "conduction_spin_splitting_coefficient_α_eV_Å": 0}, "structure": {"cell": {"a": 8.606, "b": 5.699, "c": 6.342, "beta": 93.22}, "sites": [["Cs", "4i", 0.1689, 0, 0.2523], ["H", "4i", 0.191, 0, 0.7535], ["H", "4i", 0.4638, 0, 0.9637]], "relaxed_in": "r²SCAN", "starting_structure": "a calculated one from the Alexandria database"}, "ground_state": {"method": "r²SCAN", "program": "dft", "energy_above_hull_meV_per_atom": 16, "magnetic_order": "none"}, "notes_on_the_results": {"notes": ["Without the coupling, neither edge is a threefold level that lies clear of the other bands, so no split-off energy is given."]}, "run_times": {"this_property": ["r²SCAN+SOC single point with band energies (6 atoms, 60 k-points, with a search for the band edges over many further k-points): 5 s on 16 vCPUs (Intel Xeon)."]}}